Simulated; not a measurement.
{"formula": "Ag2BeSnS4", "space_group": "I-4", "property": "Seebeck coefficient against doping and temperature", "of": {"carriers": "holes"}, "method": {"name": "Boltzmann equation at a constant relaxation time, on HSE06's bands with spin–orbit coupling, as our own script fitted them to its levels and r²SCAN's", "program": "The DFT code and BoltzTraP2 26.3.1"}, "notes": ["BoltzTraP2 interpolated the bands from 282 k-points that symmetry leaves distinct, and misses further points near the edges by about 2 meV.", "Each mass is that of one parabolic band with as many holes and the same conductivity or Seebeck coefficient.", "The values without an axis are for grains of all orientations side by side.", "While one sign of carrier conducts, the coefficient depends on how the relaxation time changes with energy, and not on its length. The second set of values has scattering in proportion to the density of states, which in doped crystals missed measurements by more, nearly always falling short, and sometimes had the wrong sign.", "Doping only moves the Fermi level in the static crystal's bands, which is crude at 10²¹ per cm³. Phonon drag and polarons are left out, and whether the crystal can be so doped or so heated isn't calculated.", "The remaining notes are on the crystal's structure and ground state.", "r²SCAN puts Cu's and Ag's filled d levels too high, so such a compound's gap is typically 0.6 to 1.1 eV too narrow, and can close."], "caution": "Some of these results are doubtful; see the notes after them.", "structure": {"cell": {"a": 5.734, "c": 10.32}, "sites": [["Ag", "2a", 0, 0, 0], ["Ag", "2c", 0, 0.5, 0.25], ["Be", "2b", 0, 0, 0.5], ["Sn", "2d", 0, 0.5, 0.75], ["S", "8g", 0.2079, 0.2273, 0.6133]], "relaxed_in": "r²SCAN", "starting_structure": "a calculated one from the Alexandria database"}, "values": {"net_doping_per_cm3": [1e+18, 1e+19, 1e+20, 1e+21], "seebeck_coefficient_microvolt_per_K": {"300 K": [636, 441, 264, 122], "600 K": [758, 560, 364, 177], "900 K": [797, 598, 400, 204]}, "seebeck_coefficient_with_scattering_by_density_of_states_microvolt_per_K": {"300 K": [481, 287, 119, 50], "600 K": [646, 448, 258, 119], "900 K": [731, 533, 338, 168]}, "seebeck_coefficient_by_axis_microvolt_per_K": {"a": {"300 K": [662, 466, 281, 128], "600 K": [767, 569, 372, 182], "900 K": [802, 604, 406, 208]}, "c": {"300 K": [593, 399, 232, 110], "600 K": [735, 537, 342, 162], "900 K": [781, 583, 385, 192]}}, "conductivity_over_relaxation_time_1e18_per_ohm_m_s": {"300 K": [0.024, 0.24, 2.3, 19], "600 K": [0.018, 0.18, 1.8, 16], "900 K": [0.015, 0.15, 1.5, 14]}, "conductivity_over_relaxation_time_by_axis_1e18_per_ohm_m_s": {"a": {"300 K": [0.023, 0.23, 2.3, 21], "600 K": [0.019, 0.19, 1.9, 18], "900 K": [0.016, 0.16, 1.6, 15]}, "c": {"300 K": [0.027, 0.27, 2.3, 16], "600 K": [0.016, 0.16, 1.5, 13], "900 K": [0.012, 0.12, 1.2, 10]}}, "fermi_level_below_the_valence_band_top_eV": {"300 K": [-0.11, -0.05, 0.02, 0.11], "600 K": [-0.31, -0.19, -0.07, 0.07], "900 K": [-0.53, -0.35, -0.17, 0.03]}, "conductivity_mass_in_electron_masses": {"300 K": [1.2, 1.2, 1.2, 1.5], "600 K": [1.6, 1.6, 1.6, 1.8], "900 K": [1.9, 1.9, 1.9, 2.1]}, "seebeck_mass_in_electron_masses": {"300 K": [3.0, 3.1, 3.5, 4.6], "600 K": [3.9, 3.9, 3.9, 3.9], "900 K": [3.5, 3.5, 3.5, 3.3]}, "highest_power_factor_over_relaxation_time_1e10_W_per_m_K2_s": {"300 K": 29, "600 K": 50, "900 K": 57}, "doping_at_that_power_factor_per_cm3": {"300 K": 8e+20, "600 K": 1e+21, "900 K": 1e+21}, "seebeck_coefficient_at_that_power_factor_microvolt_per_K": {"300 K": 134, "600 K": 177, "900 K": 204}, "gap_of_these_bands_eV": 2.08}, "ground_state": {"method": "r²SCAN", "program": "dft", "energy_above_hull_meV_per_atom": 2, "magnetic_order": "none"}, "notes_on_the_results": {"notes": ["The bands are r²SCAN's, corrected by a fit to HSE06's own levels at 52 k-points. Near the edges the fit misses a point that is left out of it by about 2 meV, on average.", "The bands have a gap of 2.08 eV, against a gap of 1.40 eV in r²SCAN with spin–orbit coupling.", "Within 0.3 eV of their top, the valence bands have maxima at Γ (one valley), at a point near k = (0.56, 0, 0) (4 valleys, with one spin, 0.08 eV lower), at a point near k = (0.57, 0, 0.01) (4 valleys, with one spin, 0.10 eV lower) and at Γ (one valley, shared by 2 bands, 0.22 eV lower). Here k is in the reciprocal axes of the conventional cell. Valleys with a barrier of under 15 meV between them count as one. Where the coupling parts the spins, a valley that is named for a point may lie beside it.", "The highest power factor is sought among the dopings of 10¹⁷ to 10²¹ per cm³ that give the coefficient the carriers' own sign, and leave the Fermi level within 0.5 eV of the gap. At 600 and 900 K it is still rising at one of those limits."], "on_the_method": {"known_error": "In our only tests with gaps over 1 eV in r²SCAN, on three oxides and TiCoSb, whose gaps reach 2.2 eV, it fell short of all 14 measured coefficients, typically by a third."}}, "run_times": {"this_property": ["r²SCAN+SOC single point with band energies, 3 runs (8 atoms, 4×4×4 k-mesh): from 14 s (bands at 39 k-points) to 34 s (bands at 155 k-points) on 16 vCPUs (AMD EPYC), summing to 78 s.", "r²SCAN+SOC single point with band energies, 3 runs (8 atoms, 4×4×4 k-mesh): from 10 s (bands at 4 k-points) to 18 s (bands at 6 k-points) on 4 vCPUs (AMD EPYC), summing to 44 s.", "Gaussian-process model of a hybrid's correction to the bands, 3 runs: 1 to 2 s each on 4 vCPUs (AMD EPYC), summing to 5 s.", "HSE06+SOC single point with band energies, 2 runs (8 atoms, 3×3×3 k-mesh, light settings): 97 s (bands at 20 k-points) and 2.2 min (bands at 26 k-points) on 16 vCPUs (AMD EPYC).", "BoltzTraP2, band interpolation and Boltzmann transport (8 atoms, 10 bands, 282 irreducible k-points): 6 s on 4 vCPUs (AMD EPYC).", "BoltzTraP2, band interpolation and search for valleys (8 atoms, 10 bands, 282 irreducible k-points): 3 s on 4 vCPUs (AMD EPYC).", "Together these used 87 vCPU-minutes."]}}